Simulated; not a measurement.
{"formula": "Rb2CuNiCl6", "space_group": "I4/mmm", "property": "band gap", "method": {"name": "HSE06, without phonons or spin–orbit coupling", "program": "dft", "known_error": "In our tests on 44 magnetic insulators of 3d metals, HSE06 missed the measured gap, mostly an edge of absorption, by 0.7 eV on average, and was usually too wide."}, "notes": ["Whether the gap is direct is judged in the zone of the magnetic cell, which is twice as large as the crystal's primitive cell and folds its bands.", "The remaining notes are on the crystal's structure and ground state.", "r²SCAN binds monovalent Cu in halides too weakly against divalent Cu and the metal, by 0.3 to 0.5 eV for each Cu atom in our tests against measurement. So it makes the real CuCl, CuBr and CuI unstable, and halides with less Cu too stable.", "r²SCAN+U can choose the wrong magnetic order, or give one to a crystal that really has none."], "caution": "The crystal's structure or ground state is in some doubt; see the notes after the results.", "values": {"band_gap_eV": 2.35, "gap_type": "indirect", "least_direct_gap_eV": 2.52, "sizes_of_the_largest_moments_within_atomic_spheres_μB": {"Ni": 1.65, "Cu": 0.61}}, "structure": {"cell": {"a": 6.794, "c": 10.353}, "sites": [["Rb", "4d", 0, 0.5, 0.25], ["Cu", "2a", 0, 0, 0], ["Ni", "2b", 0, 0, 0.5], ["Cl", "4e", 0, 0, 0.278], ["Cl", "8h", 0.2398, 0.2398, 0]], "relaxed_in": "r²SCAN+U (U = 2.4 eV on Ni)", "starting_structure": "a calculated one from the Alexandria database"}, "ground_state": {"method": "r²SCAN+U", "program": "dft", "energy_above_hull_meV_per_atom": 35, "band_gap_eV": 1.09, "magnetic_order": "antiferromagnetic", "kind_of_order_is_decided_in_this_method": false}, "notes_on_the_results": {"notes": ["The remaining notes are on the crystal's structure and ground state.", "The crystal's relaxation moved far from the starting structure.", "Against the structure on which the magnetic orders were first compared, the lowest one's relaxation strains the crystal by up to 5.0% and shifts atoms by up to 0.19 Å."]}, "run_times": {"this_property": ["HSE06 single point with band energies (20 atoms, 18 k-points, bands at 6 k-points, spin-polarised): 34 s on 16 vCPUs (Intel Xeon)."]}}